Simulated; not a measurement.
{"formula": "Cu2SnTe3", "space_group": "Cc", "property": "orbital make-up of the electronic states", "method": {"name": "r²SCAN+rVV10, with Löwdin's projections of the states", "program": "our DFT code", "known_error": "In our tests on 61 crystals, our DFT code and VASP agreed within 0.05 eV on a centre and 1 point on a share nine times in ten, but another choice of orbitals often changes a share by 10 to 60% of itself, and typically moves a centre by 0.1 eV, or by 0.3 for an early metal's d and 0.7 for a metal's p."}, "notes": ["Our DFT code projects the states on free atoms' orbitals, made orthogonal by Löwdin's method, and our own script averages over energy, so counts and shares are approximate.", "A shell's centre is the mean energy of the middle 80% of its filled states, over all its element's atoms, and its marks are the means around their 10% and 90% points. Its count includes its share of the bonds, so a formally empty shell has one too.", "Energies are from the Fermi level, and states are counted down to −12 eV, or −17 for Sn 5s, Sn 5p, Te 5s and Te 5p. A shell may have gaps between its marks, so its centre is a mean and needn't be a level. Weight in a distant band can pull a mark far out, and the centre too.", "Densities of states are of both spins, and are converged to about 5%, except beside narrow peaks and in dips. Those at the Fermi level are averaged over about 0.1 eV, so beside a steep edge they take in its tail.", "The rest of the states lies in shells that aren't named, such as most elements' outer s, or in no orbital, as between the atoms. Most metals' empty p shells aren't projected on, so their neighbours' counts and shares take in part of that weight.", "These states are calculated without spin–orbit coupling, which would split Sn 5p and Te 5p.", "The remaining notes are on the crystal's structure and ground state.", "r²SCAN+rVV10 puts Cu's and Ag's filled d levels too high, so such a compound's gap is typically 0.6 to 1.1 eV too narrow, and can close."], "structure": {"cell": {"a": 7.46, "b": 12.897, "c": 7.471, "beta": 109.52}, "sites": [["Cu", "4a", 0, 0.0826, 0], ["Cu", "4a", 0.0153, 0.2475, 0.5025], ["Sn", "4a", 0.0205, 0.4102, 0.0179], ["Te", "4a", 0.3659, 0.0961, 0.1131], ["Te", "4a", 0.3764, 0.2636, 0.6412], ["Te", "4a", 0.415, 0.4162, 0.1385]], "relaxed_in": "r²SCAN+rVV10", "starting_structure": "a calculated one from the Materials Project"}, "values": {"filled_shells": {"Cu 3d": {"electrons_per_atom": 9.8, "centre_eV": -2.69, "lower_mark_eV": -3.9, "upper_mark_eV": -1.6}, "Sn 5s": {"electrons_per_atom": 1.5, "centre_eV": -8.43, "lower_mark_eV": -12.7, "upper_mark_eV": -4.4}, "Sn 5p": {"electrons_per_atom": 2.2, "centre_eV": null, "lower_mark_eV": null, "upper_mark_eV": -1.7}, "Te 5s": {"electrons_per_atom": 1.8, "centre_eV": -12.04, "lower_mark_eV": -12.9, "upper_mark_eV": -7.6}, "Te 5p": {"electrons_per_atom": 4.5, "centre_eV": -3.6, "lower_mark_eV": -5.9, "upper_mark_eV": -1.1}}, "states_at_the_fermi_level_per_eV_per_atom": 0.054, "mean_states_per_eV_per_atom_in_ranges_from_the_fermi_level": {"−1.5 to 0 eV": 0.49, "−0.3 to 0 eV": 0.12, "0 to 0.3 eV": 0.076, "0 to 1.5 eV": 0.24}, "shares_at_the_fermi_level_percent": {"Te 5p": 61, "Cu 3d": 22, "Sn 5s": 8, "Sn 5p": 2, "Te 5s": 2, "the rest": 4}, "states_at_the_fermi_level_per_eV_per_atom_of_its_element": {"Cu 3d": 0.036, "Sn 5s": 0.027, "Sn 5p": 0.007, "Te 5s": 0.002, "Te 5p": 0.066}}, "ground_state": {"method": "r²SCAN+rVV10", "program": "our DFT code", "energy_above_hull_meV_per_atom": 19, "magnetic_order": "none"}, "notes_on_the_results": {"notes": ["Part of Sn 5p lies far down, among the s bands, which pull its lower mark down to −12.1 eV, and can pull its centre too, which comes out at −4.86 eV, so neither is given as a value.", "Within 1.5 eV of the Fermi level the density of states, per eV and atom and averaged over about 0.1 eV, is highest (0.88) at the lower end of that range. Unaveraged, it is under 0.002, as in a gap or a very light band, from about +0.99 to +1.19 eV."]}, "run_times": {"this_property": ["Our DFT code, r²SCAN+rVV10 single point with density of states (12 atoms, 180 k-points, 1,210-point k-mesh for the density of states): 2.3 min on 16 vCPUs (AMD EPYC)."]}}